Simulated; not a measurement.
{"formula": "Ba4TaAs4", "space_group": "P4_2/nmc", "property": "magnetic ground state among collinear orders", "method": {"name": "r²SCAN+rVV10", "program": "dft", "known_error": "On metals with no moment on V to Ni or in an f shell in our tests, it told rightly whether a magnet has a net moment or is an antiferromagnet in 4 of 7, gave moments to 7 of 18 that have no magnetic order, and made weak magnets' moments several times too large. Its competing phases and elements may have used any of our builds. Put on one zero, their energies agreed within 0.13 meV per atom in nine of ten, but about one magnetic run in fifty ended in another state."}, "notes": ["The moments are spins alone, and a site's is that within a sphere whose radius is about 0.4 of its atom's shortest bond.", "The values with spin–orbit coupling rest on a further run, with no atom moved and the spins started along c. All the others leave it out.", "The polarisation is averaged over about 0.1 eV.", "r²SCAN+rVV10 can give a metal moments that are too large, or that the real one lacks, and can choose the wrong order."], "caution": "Some of these results are doubtful; see the notes after them.", "structure": {"origin_choice": 2, "cell": {"a": 9.438, "c": 6.907}, "sites": [["Ba", "8g", 0.25, 0.0299, 0.572], ["Ta", "2a", 0.75, 0.25, 0.75], ["As", "8g", 0.25, 0.5308, 0.0507]], "relaxed_in": "r²SCAN+rVV10", "starting_structure": "a calculated one from the Alexandria database"}, "values": {"magnetic_order": "ferromagnetic", "kind_of_order_is_decided_in_this_method": true, "net_moment_μB_per_formula_unit": 0.97, "magnetisation_T": 0.037, "site_moments_μB": {"Ba": 0.06, "Ta": 0.14}, "spin_polarisation_at_fermi_level_percent": 66, "with_spin_orbit": {"net_spin_moment_μB_per_formula_unit": 0.93}, "without_it_on_the_same_k_points": {"net_spin_moment_μB_per_formula_unit": 0.95}, "list_of_orders": [{"order": "parallel spins", "energy_meV_per_magnetic_atom": 0}, {"order": "no moments", "energy_meV_per_magnetic_atom": 29}]}, "ground_state": {"method": "r²SCAN+rVV10", "program": "dft", "energy_above_hull_meV_per_atom": 56}, "notes_on_the_results": {"notes": ["By their coarse meshes of k-points, the list's energies can be several meV off.", "Another structure of this formula, one built by analogy with a form of Ba₄TiAs₄, in space group P-43n, lies 9 meV per atom below the crystal.", "This is the lowest state found from five collinear starts. The list's distances and energies, per Ta, are from rougher runs with fewer k-points, on the structure relaxed from parallel spins. With the two compared states relaxed and with the full k-points, the best other state lies 28 meV per Ta higher. Most of the moment lies outside the spheres of the atoms that count as magnetic, so these energies aren't couplings between those atoms' spins.", "The minority spin has a gap of 1.23 eV, with the Fermi level within 0.05 eV of its upper edge."]}}